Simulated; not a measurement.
{"formula": "K2NaPuO5", "space_group": "Immm", "property": "relaxed structure and formation energy", "method": {"name": "r²SCAN+U (U = 1 eV on Pu)", "program": "dft", "known_error": "On 18 oxides and halides of Np and Pu in our tests, each left out of the fit of its elements' energies, it missed measured formation enthalpies by 0.04 eV per atom on average, but, partly against estimated enthalpies, it put some halides 0.05 to 0.27 too low."}, "notes": ["A learned potential took the relaxation's first steps, and DFT finished it. No distortion of lower symmetry was looked for, except any that an order of spins or orbitals brings, so the crystal may be unstable against one.", "The values with spin–orbit coupling rest on a further run, with no atom moved and the spins started along c. All the others leave it out.", "The hull is built from a list of measured and predicted phases of these elements, in the same method. Most of those were relaxed by a learned potential and then loosely by DFT, which in a few left the potential's cell as it was.", "The energies of the metals with a U, and of O₂, F₂ and Cl₂, each have a shift that is fitted to measured formation enthalpies.", "The density takes Pu's mass number as 244.", "A label such as O1 counts that element's sites, in the structure's order.", "The formation energy is relative to bcc K, bcc Na, Pu's fitted energy and O₂'s fitted energy.", "Our list of phases has no other structure of this formula, so none was compared.", "The moments on plutonium are the spins alone, without the orbital moment, which opposes the spin and is usually as large or larger. The real moments on plutonium, and their order, may be quite different, or they may vanish.", "Plutonium has no stable isotope, so this crystal is radioactive.", "Its gap is called direct or indirect in the zone of the magnetic cell, which is twice as large as the crystal's primitive cell and folds its bands.", "The formation energy isn't corrected for spin–orbit coupling.", "In our tests on NpO₂ and PuO₂, the gap in r²SCAN+U was 0.9 to 1.4 eV too narrow (against the measured gaps in McCleskey et al., J. Appl. Phys. 113, 013515, 2013).", "With spin–orbit coupling a gap in r²SCAN+U is usually too narrow, so it needn't be nearer the real one than the gap without.", "r²SCAN+U can choose the wrong magnetic order, or give one to a crystal that really has none."], "caution": "Some of these results are doubtful; see the notes after them.", "values": {"formation_energy_eV_per_atom": -2.154, "energy_above_hull_meV_per_atom": 80, "band_gap_eV": 1.98, "gap_is_direct": false, "least_direct_gap_eV": 2.03, "density_g_per_cm3": 4.55, "volume_Å3_per_atom": 17.26, "magnetic_order": "antiferromagnetic", "kind_of_order_is_decided_in_this_method": true, "net_moment_μB_per_formula_unit": 0.0, "band_gap_with_spin_orbit_eV": 1.45, "dimensions_of_bonding": 3, "is_polar": false, "nearest_neighbours_Å": {"Pu–O": 1.93, "K–O": 2.63, "Na–O": 2.93}, "neighbours": {"K": "7 O (2 at 2.63, 1 at 2.74 and 4 at 2.87 Å)", "Na": "10 O (2 at 2.93 and 8 at 2.99 Å)", "Pu": "6 O (4 at 1.93 and 2 at 2.13 Å) [PuO₆ octahedron, uneven bonds]", "O1": "2 Pu at 2.13 Å (180° apart), 2 K at 2.74 Å and 2 Na at 2.93 Å", "O2": "1 Pu at 1.93 Å, 3 K (1 at 2.63 and 2 at 2.87 Å) and 2 Na at 2.99 Å"}, "shortest_distances_of_other_pairs_Å": {"K–Pu": 3.47, "Na–Pu": 3.62, "K–K": 3.7}, "lowest_mixture_of_other_formulas": [{"formula": "K2PuO4", "space_group": "I4/mmm", "share_of_atoms": 0.583, "formation_energy_eV_per_atom": -2.456, "structure_is_from": "the Materials Project"}, {"formula": "Na5PuO6", "space_group": "C2/m", "share_of_atoms": 0.267, "formation_energy_eV_per_atom": -2.155, "structure_is_by_analogy": true}, {"formula": "KO2", "space_group": "Immm", "share_of_atoms": 0.083, "formation_energy_eV_per_atom": -1.043, "structure_is_by_analogy": true}, {"formula": "K5PuO6", "space_group": "C2/m", "share_of_atoms": 0.067, "formation_energy_eV_per_atom": -2.103, "structure_is_from": "Alexandria"}], "energy_above_that_mixture_meV_per_atom": 80}, "structure": {"cell": {"a": 4.261, "b": 5.858, "c": 12.446}, "sites": [["K", "4i", 0, 0, 0.2797], ["Na", "2b", 0, 0.5, 0.5], ["Pu", "2d", 0.5, 0, 0.5], ["O", "2c", 0.5, 0.5, 0], ["O", "8l", 0, 0.2693, 0.1105]], "relaxed_in": "r²SCAN+U (U = 1 eV on Pu)", "before_relaxation": {"source": "a calculated one from the Alexandria database", "space_group": "Immm", "cell": {"a": 4.276, "b": 5.984, "c": 12.618}, "sites": [["K", "4i", 0, 0, 0.2785], ["Na", "2b", 0, 0.5, 0.5], ["Pu", "2d", 0.5, 0, 0.5], ["O", "2c", 0.5, 0.5, 0], ["O", "8l", 0, 0.2707, 0.1105]]}}, "notes_on_the_results": {"notes": ["Through its 10 O, Na shares faces with 2 Na and 4 Pu, and corners with 2 Na. Through its 6 O, Pu shares faces with 4 Na, and corners with 2 Pu (Pu–O–Pu 180°). That count leaves out K.", "Occupations of the f shells' natural orbitals, out of 1 for each spin, with U = 1 eV on Pu: Pu, majority 0.99, 0.57 × 2, 0.36, 0.24, 0.23, 0.22 and minority 0.44 × 2, 0.24, 0.22, 0.21, 0.20, 0.00. These 5f orbitals are found without spin–orbit coupling, which would mix them, so the real states are combinations of them.", "The electrons with a U may settle in several states, and this is the lowest that a search found in this cell."]}, "run_times": {"relaxation_and_ground_state": ["The learned potential PET-OMat, first guess at the structure, which DFT may not use (9 atoms): 9 s on 4 vCPUs (AMD EPYC).", "r²SCAN+U single point, 14 runs: from 6 s (9 atoms, 64 k-points, light settings) to 3.0 min (9 atoms, 300 k-points, spin-polarised) on 4 vCPUs (Intel Xeon), summing to 9.2 min.", "r²SCAN+U single point, 2 runs (spin-polarised): 16 s (9 atoms, 64 k-points) and 53 s (18 atoms, 150 k-points) on 16 vCPUs (Intel Xeon).", "r²SCAN+U search for the lowest filling of the orbitals, 2 runs (spin-polarised, light settings): 18 s (18 atoms, 8 k-points) and 4.8 min (9 atoms, 16 k-points) on 4 vCPUs (Intel Xeon).", "r²SCAN+U relaxation (9 atoms, 64 k-points, spin-polarised, 6 steps): 1.8 min on 4 vCPUs (Intel Xeon).", "r²SCAN+U single point with band energies, 4 runs (18 atoms, spin-polarised): from 17 s (3×3×3 k-mesh, bands at 13 k-points) to 54 s (150 k-points, bands at 34 k-points) on 16 vCPUs (Intel Xeon), summing to 2.8 min.", "r²SCAN+U+SOC single point with band energies, 2 runs (18 atoms, 3×3×3 k-mesh): 46 s (bands at 13 k-points) and 41 min (with a search for the band edges over many further k-points) on 16 vCPUs.", "Together these used 13 vCPU-hours."]}}